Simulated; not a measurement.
{"formula": "C6H6CdN4", "space_group": "P-1", "property": "surface energy and band edges", "of": {"face": "(0 1 -2)", "terminations": ["HN, with N at 0.14 Å beneath it as cut", "H, with C3HN at 0.26 Å beneath it as cut"]}, "method": {"name": "r²SCAN+rVV10 on a slab", "program": "dft"}, "notes": ["The cut breaks 1.3 Cd–C (2.20 to 2.22 Å), 1.3 Cd–N (2.32 to 2.34 Å), 0.6 C–C (1.37 Å), 0.6 C–H (1.09 Å) and 0.6 C–N (1.35 Å) bonds per nm², for the two new faces together.", "The slab's two sides differ, so its energy and stress are their means, and any pair of numbers is in the order of the terminations.", "The slab is bare and stoichiometric. A learned potential (PET-OMat) chose its cut.", "The remaining notes are on the crystal's structure and ground state.", "The gap in r²SCAN+rVV10 is typically 20 to 30% too narrow, by our tests."], "caution": "Some of these results are doubtful; see the notes after them.", "structure": {"cell": {"a": 8.02, "b": 8.535, "c": 13.694, "alpha": 88.8, "beta": 77.57, "gamma": 63.37}, "sites": [["Cd", "1a", 0, 0, 0], ["Cd", "1h", 0.5, 0.5, 0.5], ["Cd", "2i", 0.2652, 0.1163, 0.2987], ["C", "2i", 0.0343, 0.6831, 0.6304], ["C", "2i", 0.1129, 0.0418, 0.7561], ["C", "2i", 0.1913, 0.1979, 0.8407], ["C", "2i", 0.1679, 0.1426, 0.5849], ["C", "2i", 0.2148, 0.2427, 0.7439], ["C", "2i", 0.2338, 0.5739, 0.9109], ["C", "2i", 0.2584, 0.0817, 0.1408], ["C", "2i", 0.2664, 0.5398, 0.1779], ["C", "2i", 0.3223, 0.8635, 0.3653], ["C", "2i", 0.4348, 0.2297, 0.3463], ["C", "2i", 0.4138, 0.4579, 0.8593], ["C", "2i", 0.4206, 0.6886, 0.9223], ["N", "2i", 0.1264, 0.0733, 0.8474], ["N", "2i", 0.1642, 0.1421, 0.6913], ["N", "2i", 0.188, 0.5804, 0.591], ["N", "2i", 0.2179, 0.0637, 0.0669], ["N", "2i", 0.2401, 0.7173, 0.9502], ["N", "2i", 0.3675, 0.7309, 0.4014], ["N", "2i", 0.4889, 0.3065, 0.389], ["N", "2i", 0.4698, 0.4668, 0.1327], ["H", "2i", 0.0718, 0.9463, 0.7335], ["H", "2i", 0.0563, 0.2664, 0.5691], ["H", "2i", 0.101, 0.5656, 0.9208], ["H", "2i", 0.1446, 0.0337, 0.5627], ["H", "2i", 0.217, 0.2449, 0.9056], ["H", "2i", 0.1907, 0.6669, 0.15], ["H", "2i", 0.2595, 0.3353, 0.7078], ["H", "2i", 0.2142, 0.4505, 0.1569], ["H", "2i", 0.2428, 0.5539, 0.2594], ["H", "2i", 0.3074, 0.1258, 0.5426], ["H", "2i", 0.4701, 0.3322, 0.8178], ["H", "2i", 0.4755, 0.7767, 0.9396]], "relaxed_in": "r²SCAN+rVV10", "starting_structure": "a measured one from the Crystallography Open Database", "slab": {"atoms": 204, "thickness_A": 15.7, "surface_cell": {"a": 8.02, "b": 19.57, "gamma": 97.6}}}, "values": {"mean_surface_energy_J_per_m2": null, "ionisation_energy_eV": null, "electron_affinity_eV": null}, "ground_state": {"method": "r²SCAN+rVV10", "program": "dft", "energy_above_hull_meV_per_atom": 231, "magnetic_order": "none"}, "notes_on_the_results": {"notes": ["As cut, the slab has an electric field inside, from a polar cut or from charge that passes between its sides, and it wasn't relaxed. Another termination of this face needn't have one. Such a field tilts a slab's levels, and makes its energy depend on its thickness. So its figures are unreliable, and none is given as a value.", "The remaining notes are on the crystal's structure and ground state.", "Its volume ends 7% smaller than in the measured structure from which it began."], "on_the_method": {"known_error": "None applies, since it gives no value."}}, "run_times": {"this_property": ["The learned potential PET-OMat, first guess at the structure, which DFT may not use (68 atoms): 35 s on 4 vCPUs (Intel Xeon).", "The learned potential PET-OMat, screening and relaxations of candidate slabs, 4 runs: from 11 s (at most 128 atoms) to 31 min (at most 200 atoms, 12 faces) on 16 vCPUs (AMD EPYC), summing to 46 min.", "r²SCAN+rVV10 single point, 4 runs: from 24 s (68 atoms, 30 k-points) to 5.9 min (204 atoms, 21 k-points, cell with vacuum) on 16 vCPUs, summing to 13 min.", "r²SCAN+rVV10 single point with band energies (68 atoms, 12 k-points, bands at 1 k-point): 11 s on 16 vCPUs (Intel Xeon).", "HSE06 single point with band energies (68 atoms, 12 k-points, bands at 4 k-points): 38 s on 32 vCPUs (AMD EPYC).", "Together these used 16 vCPU-hours."]}}